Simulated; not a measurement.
{"formula": "NdTaO4", "space_group": "C2/c", "property": "lattice thermal conductivity", "of": {"temperature_K": 300}, "method": {"name": "the phonons' Boltzmann equation with three-phonon, four-phonon and isotope scattering, and wave-like tunnelling between branches, on forces from r²SCAN", "program": "Our DFT code, phono3py 4.13 and FourPhonon 1.3, with our own scripts for the force constants", "known_error": "In our test of r²SCAN near 300 K on 44 crystals that are bonded in three dimensions, it lay typically 13% above single crystals' measured values and 50% above polycrystals', and one in ten was off by a factor of 2."}, "notes": ["The conductivity is a mean over directions, for the perfect lattice as it is at 0 K, whether or not that survives to this temperature.", "The force constants were fitted to the forces in 118 randomly displaced supercells, with Born charges found by perturbation theory in our DFT code with r²SCAN.", "The strongest bonds set the cubic forces' share, which says little of a loosely held atom.", "The carriers' medians are weighted by the heat that each mode carries, and that of the free path needn't be the product of the other two. These medians follow whichever modes still carry the heat, so more scattering can raise them.", "Branches are counted from the lowest at each wavevector.", "The phonons' mesh has 770 wavevectors, and a listed mode's share of the heat is that of all its equivalent wavevectors together. The modes nearest Γ also stand for the longer waves that the mesh misses, so their shares, and those of the lowest frequencies, depend on the mesh.", "Tunnelling between branches is in the conductivity, and is left out of the shares of the heat and of the medians.", "The 4f levels of Nd, which scatter phonons and hold heat in a real crystal, are left out.", "Wavevectors q are in the reciprocal axes of the conventional cell. After ≡ comes the shortest equivalent one.", "Our tests of these vibrations against measurement had no crystal with a partly filled 4f shell in the core.", "The values leave out spin–orbit coupling.", "The remaining notes are on the crystal's structure and ground state.", "Nd is calculated as trivalent, with its 4f electrons held in the core, so their moment and levels are left out. Its PAW file is pslibrary's, regenerated with an added f projector that was set by agreement with VASP.", "The gap in r²SCAN is usually too narrow, but the 4f levels that are left out, above all Pr's and Tb's, can really lie inside a wide gap, and make the real one narrower still.", "The ground state's values with spin–orbit coupling are our DFT code's without it, plus the changes that VASP finds in r²SCAN, since our DFT code can't add it with our PAW files that hold 4f electrons in the core."], "values": {"conductivity_W_per_m_K": 4.5, "conductivity_by_axis_W_per_m_K": {"a": 4.8, "b": 3.5, "c": 5.2}, "principal_conductivities_W_per_m_K": [3.5, 4.6, 5.2], "isotopically_pure_conductivity_W_per_m_K": 4.5, "conductivity_in_100_nm_grains_W_per_m_K": 3.3, "conductivity_by_axis_within_one_100_nm_grain_W_per_m_K": {"a": 3.7, "b": 2.6, "c": 3.9}, "frequency_below_which_heat_is_carried_in_100_nm_grains_cm-1": {"50%": 86, "90%": 367}, "percent_of_heat_by_the_lowest_three_branches_in_100_nm_grains": 56, "lattice_thermal_diffusivity_mm2_per_s": 1.9, "isochoric_heat_capacity_MJ_per_m3_K": 2.4, "heat_carriers": {"median_free_path_nm": 17, "median_speed_km_per_s": 2.7, "median_lifetime_ps": 6.0, "percent_of_heat_capacity_that_carries_half_the_heat": 1.2}, "frequency_below_which_heat_is_carried_cm-1": {"50%": 64, "90%": 289}, "percent_of_heat_by_frequency_cm-1": {"0 to 50": 39, "50 to 100": 28, "100 to 150": 14, "150 to 200": 6, "200 to 250": 2, "250 to 300": 2, "300 to 350": 2, "350 to 400": 3, "400 to 450": 1, "over 450": 4}, "percent_of_heat_by_branch": {"1": 17, "2": 26, "3": 24, "4": 2, "5": 3, "6": 4, "7 to 36": 24}, "modes_that_carry_the_most_heat": [{"branch": 3, "at": "q = (0, 0, 1/11)", "equivalent_wavevectors": 2, "frequency_cm-1": 45, "speed_km_per_s": 5.7, "lifetime_ps": 38, "percent_of_heat": 4.2}, {"branch": 3, "at": "q = (0, 1/5, 0)", "equivalent_wavevectors": 2, "frequency_cm-1": 30, "speed_km_per_s": 5.0, "lifetime_ps": 46, "percent_of_heat": 2.9}, {"branch": 2, "at": "q = (1/7, 0, −1/11)", "equivalent_wavevectors": 2, "frequency_cm-1": 24, "speed_km_per_s": 3.4, "lifetime_ps": 80, "percent_of_heat": 2.8}, {"branch": 3, "at": "q = (1/7, 0, 0)", "equivalent_wavevectors": 2, "frequency_cm-1": 50, "speed_km_per_s": 5.6, "lifetime_ps": 26, "percent_of_heat": 2.7}, {"branch": 3, "at": "q = (0, 1/5, 1/11)", "equivalent_wavevectors": 4, "frequency_cm-1": 53, "speed_km_per_s": 5.2, "lifetime_ps": 15, "percent_of_heat": 2.1}, {"branch": 3, "at": "q = (1/7, 1/5, 0)", "equivalent_wavevectors": 4, "frequency_cm-1": 56, "speed_km_per_s": 5.1, "lifetime_ps": 14, "percent_of_heat": 1.9}, {"branch": 2, "at": "q = (1/7, 1/5, −1/11)", "equivalent_wavevectors": 4, "frequency_cm-1": 30, "speed_km_per_s": 3.2, "lifetime_ps": 35, "percent_of_heat": 1.8}, {"branch": 1, "at": "q = (1/7, 1/5, −1/11)", "equivalent_wavevectors": 4, "frequency_cm-1": 26, "speed_km_per_s": 2.9, "lifetime_ps": 42, "percent_of_heat": 1.7}], "heat_capacity_weighted_anharmonic_linewidth_percent_of_frequency": 2.6, "cubic_forces_at_classical_thermal_displacements_percent_of_harmonic": 14, "four_phonon_percent_of_heat_carrying_phonons_scattering": 7, "tunnelling_percent_of_conductivity": 8}, "structure": {"cell": {"a": 7.175, "b": 11.302, "c": 5.135, "beta": 130.03}, "sites": [["Nd", "4e", 0, 0.1316, 0.25], ["Ta", "4e", 0, 0.5995, 0.25], ["O", "8f", 0.15, 0.294, 0.6602], ["O", "8f", 0.2356, 0.4684, 0.1993]], "relaxed_in": "r²SCAN", "starting_structure": "a measured one from the Crystallography Open Database"}, "ground_state": {"method": "r²SCAN", "program": "our DFT code", "energy_above_hull_meV_per_atom": 0, "magnetic_order_without_4f_moments": "none"}, "notes_on_the_results": {"notes": ["The direction of the lowest principal value lies along b.", "The conductivity would be 8% higher without four-phonon scattering, and 1% lower in the relaxation-time approximation.", "Our own correction for the longest sound waves, which phono3py's mesh samples poorly, gives 12% of the conductivity.", "The grains' walls are taken to scatter every phonon. The conductivity in grains includes 0.37 W/(m K) of tunnelling, which was calculated again with the walls' scattering added to the modes' widths. The values by axis within one grain include tunnelling.", "Tunnelling isn't calculated again for the mean values without four-phonon scattering and with one isotope of each element, but is held at 0.37 W/(m K).", "By the fitted force constants, the lowest optical mode at Γ is 104 cm⁻¹, moving the atoms mostly along b, with 66% of its kinetic energy on Ta, 21% on Nd and 13% on O; and the lowest mode of the waves that double the cell, at the zone-boundary point q = (1, 0, 0) ≡ (0, 1, 0), is 63 cm⁻¹, moving the atoms mostly along a, with 51% of its kinetic energy on Ta and 41% on Nd. A mode can be low because its atoms are heavy, so these shares needn't show which atom is held most loosely.", "A separate calculation of its harmonic spectrum, by frozen waves, found no imaginary mode at its own wavevectors."]}, "run_times": {"this_property": ["Drawing of randomly displaced supercells: 2 s on 4 vCPUs (AMD EPYC).", "Our DFT code, r²SCAN single point, 96 runs: from 10 s (36 atoms, 4 k-points) to 41 s (60 atoms, 4 k-points) on 4 vCPUs, summing to 43 min.", "Our DFT code, r²SCAN single point, 26 runs: from 10 s to 21 s (both of those: 60 atoms, 6 k-points) on 16 vCPUs (AMD EPYC), summing to 5.7 min.", "Our DFT code, r²SCAN DFPT permittivity and Born charges with their ground state (12 atoms, 60 k-points, 96-point k-mesh for the field's response in a reduced basis, 672-point k-mesh for the sum of the electric susceptibility): 1.9 min on 16 vCPUs (AMD EPYC).", "phono3py and FourPhonon, phonon Boltzmann transport with three-phonon scattering and randomly sampled four-phonon processes, after a fit of force constants to given forces (12 atoms, 770 three-phonon q-points): 6.6 min on 16 vCPUs (Intel Xeon).", "Together these used 6.6 vCPU-hours."]}}